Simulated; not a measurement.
{"formula": "NdVO3", "space_group": "P-1", "property": "phonon spectrum", "method": {"name": "harmonic phonons by finite displacements in r²SCAN+U", "program": "Our DFT code for the forces and phonopy 4.13 for the interpolation, with our own scripts for the force constants and sums", "known_error": "In our tests of r²SCAN on magnetic insulators, mostly with a U, the highest optical frequency at Γ, without any longitudinal shift, was typically 1% from the measured one and at worst 35% (17 crystals), and the entropy, which lacks the spins' part, up to 22% too low (4)."}, "notes": ["The force constants are from frozen waves at 8 distinct wavevectors, on a superlattice that is at least 10 Å across.", "The LO–TO splitting is from Born charges and ε∞ found by perturbation theory in our DFT code with PBEsol+U, on the crystal as relaxed in PBEsol+U, with a U of 2.4 eV on V, so the longitudinal modes and the highest frequency are less sure than the rest.", "The sums over the modes are given whether or not the crystal survives to each temperature, and leave out anharmonicity, thermal expansion and the spins' part.", "The sums also lack the part of the 4f electrons that are held in the core.", "An instability between the calculated wavevectors could be missed, as could a weak one to a uniform strain.", "The Debye temperature is that of a Debye spectrum with the same mean frequency, and can lie far from the usual one, which rests on the sound waves.", "The dispersion's lines are in the reciprocal axes of the conventional cell, and run from Γ up to the wave that doubles the primitive cell. A point with * is interpolated, which is least sure for the lowest branches, and can make a real mode imaginary. At ζ = 0 the longitudinal modes have their shift for that direction.", "Wavevectors q are in the reciprocal axes of the conventional cell.", "Our tests of these vibrations against measurement had no crystal with a partly filled 4f shell in the core.", "The remaining notes are on the crystal's structure and ground state.", "Nd is calculated as trivalent, with its 4f electrons held in the core, so their moment and levels are left out. Its PAW file is pslibrary's, regenerated with an added f projector that was set by agreement with VASP.", "In our tests on oxides, the gap in r²SCAN with a U missed measured ones by 0.5 eV on average, and was about as often too wide as too narrow.", "r²SCAN+U can choose the wrong magnetic order, or give one to a crystal that really has none.", "With a U, an order of the d orbitals can distort a crystal far more than it really does."], "caution": "Some of these results are doubtful; see the notes after them.", "structure": {"cell": {"a": 5.445, "b": 5.587, "c": 7.827, "alpha": 89.75, "beta": 89.77, "gamma": 88.69}, "sites": [["Nd", "2i", 0.0072, 0.5504, 0.2501], ["Nd", "2i", 0.484, 0.0532, 0.2497], ["V", "1a", 0, 0, 0], ["V", "1b", 0, 0, 0.5], ["V", "1e", 0.5, 0.5, 0], ["V", "1h", 0.5, 0.5, 0.5], ["O", "2i", 0.0886, 0.023, 0.7545], ["O", "2i", 0.2009, 0.2878, 0.4537], ["O", "2i", 0.2104, 0.2978, 0.046], ["O", "2i", 0.2936, 0.792, 0.4543], ["O", "2i", 0.2941, 0.793, 0.0449], ["O", "2i", 0.4145, 0.5246, 0.7453]], "relaxed_in": "r²SCAN+U (U = 1 eV on V)", "starting_structure": "a calculated one from the Materials Project"}, "values": {"has_imaginary_modes": false, "highest_frequency_cm-1": 685, "optical_frequencies_at_gamma_cm-1": [91, 101, 106, 120, 131, 136, 140, 155, 158, 173, 179, 185, 191, 193, 205, 226, 247, 253, 263, 289, 296, 298, 310, 315, 319, 340, 343, 347, 348, 348, 354, 356, 363, 367, 375, 380, 394, 404, 431, 438, 439, 450, 460, 499, 512, 518, 521, 522, 533, 533, 534, 535, 537, 551, 650, 661, 682], "frequencies_at_zone_boundary_cm-1": {"q = (1/2, 1/2, 0)": [67, 72, 84, 88, 106, 108, 109, 113, 116, 121, 145, 151, 183, 190, 200, 214, 225, 230, 238, 247, 264, 268, 276, 277, 280, 289, 306, 308, 317, 322, 343, 358, 365, 368, 373, 373, 388, 390, 393, 401, 422, 423, 429, 435, 496, 502, 503, 513, 518, 524, 526, 526, 529, 537, 544, 546, 639, 643, 669, 674], "q = (0, 0, 1/2)": [68, 70, 72, 73, 113, 114, 117, 118, 133, 135, 143, 144, 177, 180, 184, 185, 212, 223, 244, 246, 261, 264, 291, 292, 296, 298, 315, 325, 331, 343, 345, 345, 350, 351, 362, 364, 368, 374, 388, 392, 433, 439, 440, 447, 479, 482, 492, 495, 516, 517, 524, 529, 535, 536, 541, 542, 665, 666, 675, 675], "q = (1/2, 1/2, 1/2)": [78, 78, 84, 84, 101, 102, 104, 106, 128, 129, 135, 136, 209, 211, 219, 225, 226, 233, 239, 247, 249, 252, 256, 263, 293, 300, 304, 307, 320, 325, 338, 340, 369, 371, 378, 384, 388, 389, 394, 398, 414, 418, 425, 426, 504, 507, 512, 516, 517, 521, 525, 528, 529, 534, 537, 537, 660, 662, 665, 665], "q = (0, 1/2, 1/2)": [82, 85, 87, 88, 97, 102, 103, 107, 130, 130, 132, 136, 212, 214, 220, 224, 231, 234, 236, 239, 266, 270, 270, 274, 292, 294, 299, 301, 326, 335, 336, 341, 353, 367, 371, 371, 385, 390, 392, 403, 419, 421, 425, 432, 489, 495, 498, 501, 519, 519, 526, 533, 536, 538, 541, 546, 670, 671, 675, 677], "q = (1/2, 0, 1/2)": [83, 88, 98, 99, 103, 104, 109, 115, 120, 120, 130, 132, 202, 204, 212, 216, 243, 246, 247, 253, 258, 260, 263, 271, 283, 284, 291, 300, 324, 334, 342, 347, 355, 355, 358, 363, 377, 390, 397, 398, 418, 420, 423, 429, 493, 501, 508, 511, 523, 529, 532, 532, 534, 536, 538, 546, 670, 670, 675, 680], "q = (1/2, 0, 0)": [86, 88, 88, 91, 95, 101, 114, 120, 122, 126, 140, 142, 187, 188, 210, 213, 234, 237, 247, 249, 260, 262, 268, 270, 274, 276, 310, 312, 331, 333, 335, 336, 357, 360, 369, 371, 376, 385, 399, 401, 415, 419, 426, 429, 498, 499, 511, 515, 522, 525, 529, 531, 534, 536, 540, 544, 659, 661, 676, 680], "q = (0, 1/2, 0)": [87, 91, 91, 92, 100, 103, 116, 119, 122, 124, 128, 131, 187, 189, 216, 226, 228, 229, 245, 246, 253, 258, 282, 286, 297, 297, 306, 308, 314, 320, 342, 348, 360, 366, 369, 375, 376, 385, 406, 412, 416, 420, 427, 431, 488, 490, 508, 510, 521, 522, 526, 528, 532, 536, 545, 546, 659, 660, 672, 677]}, "dispersion_cm-1": {"(ζ, 0, 0)": {"ζ = 0": [0, 0, 0, 91, 101, 106, 120, 131, 136, 140, 155, 158, 175, 185, 191, 192, 205, 209, 226, 247, 253, 263, 291, 296, 298, 310, 315, 333, 340, 346, 347, 348, 348, 354, 362, 363, 367, 375, 382, 394, 431, 438, 438, 450, 458, 493, 499, 512, 518, 522, 523, 533, 533, 535, 536, 537, 645, 650, 661, 682], "ζ = 1/4*": [51, 56, 90, 91, 98, 105, 117, 124, 130, 133, 137, 152, 178, 195, 204, 205, 209, 216, 228, 244, 251, 262, 280, 289, 296, 303, 307, 330, 336, 336, 341, 344, 352, 355, 364, 369, 375, 379, 389, 392, 419, 428, 433, 439, 475, 503, 508, 514, 520, 525, 527, 530, 532, 535, 538, 540, 650, 660, 663, 684], "ζ = 1/2": [86, 88, 88, 91, 95, 101, 114, 120, 122, 126, 140, 142, 187, 188, 210, 213, 234, 237, 247, 249, 260, 262, 268, 270, 274, 276, 310, 312, 331, 333, 335, 336, 357, 360, 369, 371, 376, 385, 399, 401, 415, 419, 426, 429, 498, 499, 511, 515, 522, 525, 529, 531, 534, 536, 540, 544, 659, 661, 676, 680]}, "(0, ζ, 0)": {"ζ = 0": [0, 0, 0, 91, 101, 106, 121, 131, 136, 140, 155, 158, 173, 179, 185, 193, 205, 214, 226, 247, 253, 266, 289, 296, 298, 311, 315, 321, 341, 345, 347, 348, 352, 355, 362, 363, 375, 380, 393, 404, 417, 431, 438, 450, 460, 466, 499, 512, 518, 522, 532, 533, 535, 535, 536, 548, 644, 650, 661, 682], "ζ = 1/4*": [53, 55, 73, 94, 104, 109, 117, 124, 130, 135, 138, 143, 177, 194, 198, 208, 210, 223, 235, 240, 251, 261, 282, 293, 305, 308, 311, 314, 330, 335, 346, 352, 354, 355, 362, 368, 376, 382, 397, 410, 416, 430, 434, 438, 470, 477, 506, 516, 518, 522, 528, 531, 532, 537, 539, 547, 649, 658, 663, 683], "ζ = 1/2": [87, 91, 91, 92, 100, 103, 116, 119, 122, 124, 128, 131, 187, 189, 216, 226, 228, 229, 245, 246, 253, 258, 282, 286, 297, 297, 306, 308, 314, 320, 342, 348, 360, 366, 369, 375, 376, 385, 406, 412, 416, 420, 427, 431, 488, 490, 508, 510, 521, 522, 526, 528, 532, 536, 545, 546, 659, 660, 672, 677]}, "(0, 0, ζ)": {"ζ = 0": [0, 0, 0, 91, 101, 106, 120, 131, 136, 140, 155, 158, 176, 183, 191, 192, 205, 216, 226, 247, 253, 264, 290, 296, 298, 310, 315, 319, 343, 347, 347, 348, 350, 354, 357, 363, 367, 375, 388, 404, 431, 438, 439, 450, 458, 461, 499, 512, 518, 521, 522, 533, 533, 535, 535, 550, 650, 661, 662, 682], "ζ = 1/4*": [37, 39, 69, 90, 94, 106, 120, 128, 133, 138, 151, 152, 177, 182, 187, 188, 209, 219, 232, 253, 257, 266, 282, 293, 296, 304, 314, 328, 337, 342, 346, 348, 352, 354, 358, 361, 368, 378, 383, 400, 432, 438, 440, 448, 466, 471, 494, 511, 514, 519, 524, 530, 534, 536, 536, 548, 657, 664, 666, 681], "ζ = 1/2": [68, 70, 72, 73, 113, 114, 117, 118, 133, 135, 143, 144, 177, 180, 184, 185, 212, 223, 244, 246, 261, 264, 291, 292, 296, 298, 315, 325, 331, 343, 345, 345, 350, 351, 362, 364, 368, 374, 388, 392, 433, 439, 440, 447, 479, 482, 492, 495, 516, 517, 524, 529, 535, 536, 541, 542, 665, 666, 675, 675]}}, "density_of_states": {"bin_width_cm-1": 40, "percent_of_modes": [0, 2, 10, 7, 3, 8, 8, 8, 9, 10, 8, 1, 8, 12, 0, 0, 6, 1]}, "mean_frequency_cm-1": 338, "mean_frequency_by_element_cm-1": {"Nd": 134, "V": 310, "O": 416}, "debye_temperature_of_the_mean_frequency_K": 649, "widest_gap_cm-1": 88, "branch_groups": [{"branches": 12, "range_cm-1": [0, 158], "kinetic_energy_percent": {"Nd": 85}}, {"branches": 32, "range_cm-1": [173, 450], "kinetic_energy_percent": {"O": 63, "V": 32}}, {"branches": 12, "range_cm-1": [457, 551], "kinetic_energy_percent": {"O": 92}}, {"branches": 4, "range_cm-1": [639, 685], "kinetic_energy_percent": {"O": 94}}], "zero_point_energy_meV_per_atom": 62.9, "vibrational_free_energy_meV_per_atom": {"50 K": 63, "100 K": 61, "200 K": 52, "298 K": 36, "600 K": -52, "1000 K": -224}, "vibrational_entropy_J_per_K_mol_atoms": {"50 K": 1.2, "100 K": 4.6, "200 K": 12.6, "298 K": 19.7, "600 K": 34.9, "1000 K": 47.1}, "isochoric_heat_capacity_J_per_K_mol_atoms": {"50 K": 2.8, "100 K": 7.7, "200 K": 15.6, "298 K": 19.6, "600 K": 23.4, "1000 K": 24.3}, "isochoric_specific_heat_at_298_K_J_per_g_K": 0.403, "mean_on_site_force_constant_N_per_m": {"Nd": 199, "V": 326, "O": 182}, "rms_displacement_along_one_axis_at_298_K_Å": {"Nd": 0.068, "V": 0.056, "O": 0.076}, "rms_displacement_along_one_axis_at_0_K_Å": {"Nd": 0.032, "V": 0.036, "O": 0.055}, "rms_displacement_by_axis_at_298_K_Å": {"Nd": {"a": 0.069, "b": 0.069, "c": 0.067}, "V": {"a": 0.057, "b": 0.057, "c": 0.055}, "O": {"a": 0.075, "b": 0.077, "c": 0.077}}}, "ground_state": {"method": "r²SCAN+U", "program": "our DFT code", "energy_above_hull_meV_per_atom": 0, "magnetic_order_without_4f_moments": "antiferromagnetic"}, "notes_on_the_results": {"notes": ["The optical frequencies at Γ are without the shift of the longitudinal modes, which takes none above the highest.", "The zone's boundary is listed only where a wave doubles the cell. The softest mode there has 84% of its kinetic energy on Nd. Nd moves furthest.", "The forces are those of its calculated antiferromagnetic order at 0 K.", "Its d or f orbitals are ordered, and how its modes split depends on which of their states the search found.", "The remaining notes are on the crystal's structure and ground state.", "The crystal's structure is within 0.1 Å of space group P2_1/m.", "The crystal's relaxation began in space group Pnma with 20 atoms in the primitive cell, and didn't keep that symmetry.", "Against the structure on which the magnetic orders were first compared, the lowest one's relaxation strains the crystal by up to 2.0% and shifts atoms by up to 0.05 Å."]}, "run_times": {"this_property": ["Our DFT code, r²SCAN+U single point, 289 runs (spin-polarised): from 75 s (40 atoms, 4×4×4 k-mesh) to 6.5 min (80 atoms, 32 k-points) on 16 vCPUs, summing to 19 h.", "Our DFT code, PBEsol+U single point, 2 runs (40 atoms, 3×3×3 k-mesh, spin-polarised): 23 to 26 s each on 16 vCPUs (AMD EPYC).", "Our DFT code, PBEsol+U search for the lowest filling of the orbitals (40 atoms, 8 k-points, spin-polarised, light settings): 4.5 min on 4 vCPUs (AMD EPYC).", "Our DFT code, PBEsol+U relaxation, 2 runs (40 atoms, spin-polarised): 2.9 min (90 k-points, 2 steps) and 9.7 min (3×3×3 k-mesh, 13 steps) on 16 vCPUs (AMD EPYC).", "Our DFT code, PBEsol+U single point with band energies, 2 runs (40 atoms, 90 k-points, spin-polarised): 67 s (bands at 24 k-points) and 3.4 min (bands at 112 k-points) on 16 vCPUs (AMD EPYC).", "Our DFT code, PBEsol+U DFPT permittivity and Born charges with their ground state (40 atoms, 48 k-points, 4×4×4 k-mesh for the field's response in a reduced basis, spin-polarised): 11 min on 32 vCPUs (AMD EPYC).", "phonopy, phonon spectrum and thermal properties from given force constants (20 atoms): 10 s on 4 vCPUs (AMD EPYC).", "phonopy, phonon density of states from given force constants (20 atoms): 7 s on 4 vCPUs (AMD EPYC).", "phonopy, phonon dispersion from given force constants (20 atoms): 2 s on 4 vCPUs (AMD EPYC).", "Together these used 310 vCPU-hours."]}}